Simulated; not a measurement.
{"kind": "a ferroelectric domain wall's energy and its barrier to moving", "material": "Hf₀.₇₅Zr₀.₂₅O₂ (ordered, with one Zr in each 12-atom cell)", "phase": "the polar orthorhombic phase (Pca2₁), with its long axis a, its polar and spacer layers of oxygen stacked along b, and its polar axis c. Its non-polar parent is taken as the cubic fluorite", "condition": "on its own relaxed lattice", "wall": "180° wall on (010), with the tetragonal pattern kept and the polar layers in register", "domains": "B is A under the operation (−a,b,−c) about a cation's site of the cubic fluorite. The tetragonal pattern is the oxygen columns' alternating shift along a.", "route": "As the wall moves, each oxygen stays within its own tetrahedron of cations.", "method": "Plane-wave PAW DFT at 0 K, with no applied field and no zero-point energy, in our DFT code, whose builds are named with the runs below. The main method is r²SCAN+rVV10, on whose forces the structures were relaxed. The periodic cell has 132 sites and two walls, and is 55 Å long. Its first two vectors are the single domain's, and its third was free. The two domains were joined at a plane and relaxed, from 1 start. The learned potential PET-MAD then relaxed 15 shaken or shifted copies of one wall, and DFT tried 3 of the other forms that it found. The step is a climbing elastic band of 9 images, on which one wall moves by 5.03 Å to its next like place, everywhere at once. PET-MAD relaxed 4 starting paths, and DFT 1 of them, with steps that the potential proposed. For those starts and steps, a rough term for long-range electric fields was added to the potential. All that was done again in r²SCAN and PBEsol, each from its own relaxed crystal. The values in LDA and HSE06 are single points on the main method's structures, stretched to each one's own lattice, which tend to agree better than separate relaxations would. At this wall the LDA can favour the form halfway through a step, where it usually has no point. So its barriers, which count from a band's ends, can lie far under its highest climbs, as they did by 21 to 69% in three alloys that are rich in Zr. Our DFT code's energies are on a 4×4×1 k-mesh through Γ, where the relaxations had it shifted, at a cutoff of 540 eV (510 in HSE06). Its search for lower electronic states was on for each of those points, which were closed shells, without spin. A real wall moves far more easily, by small nuclei and with the help of heat.", "numerical_checks": "In a few early wurtzites and PbTiO₃, VASP's wall energies and barriers on the same structures lay within 3% of these. In 19 walls a search three times as wide changed no energy by over 0.1%, and lowered no barrier by over 3.4 mJ/m² (7%). In short cells of 17 wurtzites and PbTiO₃ the RPA's wall energies lay 3 to 14% over r²SCAN's, and its barriers within 9%. In AgI, CuI and CuBr its energies were 25 to 290% higher, and its barriers up to 41%. In nine fluorites its energies lay within 3%, but for the Pbca wall's, which were about 10 mJ/m² (35 to 71%) lower, and its barriers were up to 54% higher. In longer cells GaN's values moved by under 1%, and the energy and barrier of PbTiO₃'s 90° wall by 1.5 and 11%.", "series": ["Domain walls in Hf₀.₇₅Zr₀.₂₅O₂ (ordered, with one Zr in each 12-atom cell), on its own relaxed lattice, changing the wall", "The 180° wall on (010), with the tetragonal pattern kept and the polar layers in register, moving so that each oxygen stays within its own tetrahedron of cations, in crystals of the fluorite family on their own lattices, changing the crystal"], "lab_check": "No measured wall energy, barrier or binding energy was found for HfO₂ or ZrO₂, so these values are unchecked. Of the first twelve 180° walls calculated in Hf₀.₅Zr₀.₅O₂, the main method's lowest is the one that is locally Pbca, which is the one that has been imaged (PMC8814215). That is a weak test, since earlier calculations agree. A preprint's line scans find more La at two of HfO₂'s walls than in the domains (arXiv:2603.15041), and our mark, set beforehand, was that La paired with a vacancy binds by over 0.05 eV at more than half of the walls. It does so at four of the six that were calculated, one of them by only 0.07 eV, and the other two give no binding, since the vacancy hops. That too is weak, as it tests only a sign, and our rule for telling a hop was settled after those runs.", "wall_energy_mJ_per_m2": {"r²SCAN+rVV10": 394.9, "r²SCAN": 362.8, "PBEsol": 373.3, "LDA": 417.6, "HSE06": 351.6}, "barrier_to_one_step_mJ_per_m2": {"r²SCAN+rVV10": 63.8, "r²SCAN": 68.3, "PBEsol": 58.0, "LDA": 46.1, "HSE06": 60.2}, "agreement": "The methods agree on the sign of the wall's energy, and span 16% of the largest value. The methods agree on the sign of the barrier, and span 33% of the largest value.", "frame": "The wall lies in the xy plane, with the domain A above it and B below, and a step moves it upwards, so that B grows. From the non-polar parent, A's cations are shifted against its anions towards +x, and B's towards −x, and at a 90° wall both towards +z as well. A row is a line of atoms along x.", "in_r²SCAN+rVV10": {"single_domain": {"lattice_Å": {"a": 5.241, "b": 5.028, "c": 5.053}, "change_of_polarisation_as_the_wall_passes_by_Berry_phases_µC_per_cm2": 108.0}, "expansion_across_the_wall_pm": 9, "offset_of_A's_cation_lattice_from_B's_along_x_and_y_pm": [0, 3], "rows_across_the_wall": {"columns": "element, height above the wall (Å), shift along x (Å) from the middle of its four cations in the cubic parent", "rows": ["O -7.4 0.544", "O -7.4 0.573", "O -4.9 0.006", "O -4.9 0.013", "O -2.4 0.389", "O -2.4 0.496", "O 0.1 -0.009", "O 0.1 0.008", "O 2.7 -0.447", "O 2.7 -0.491", "O 5.2 -0.012", "O 5.2 -0.006", "O 7.7 -0.569", "O 7.7 -0.555"]}, "bonds_and_charges": {"about": "An ion's neighbours are the counter-ions within 1.27 times the mean of its three shortest bonds.", "in_a_domain": {"O": {"least_and_most_Bader_charge": [-1.37, -1.35]}, "Zr": {"ions_by_number_of_neighbours": {"7": 1}, "shortest_mean_longest_bond_Å": [2.034, 2.159, 2.252], "least_and_most_Bader_charge": [2.69, 2.69]}, "Hf": {"ions_by_number_of_neighbours": {"7": 3}, "shortest_mean_longest_bond_Å": [2.027, 2.144, 2.234], "least_and_most_Bader_charge": [2.73, 2.73]}}, "within_2.9_Å_of_the_wall": {"O": {"least_and_most_Bader_charge": [-1.38, -1.34]}, "Zr": {"ions_by_number_of_neighbours": {"7": 1}, "shortest_mean_longest_bond_Å": [2.028, 2.181, 2.423], "least_and_most_Bader_charge": [2.69, 2.69]}, "Hf": {"ions_by_number_of_neighbours": {"7": 3}, "shortest_mean_longest_bond_Å": [2.016, 2.159, 2.394], "least_and_most_Bader_charge": [2.73, 2.73]}}, "the_same_at_the_top_of_the_step": {"O": {"least_and_most_Bader_charge": [-1.38, -1.34]}, "Hf": {"ions_by_number_of_neighbours": {"7": 1, "8": 2}, "shortest_mean_longest_bond_Å": [2.03, 2.211, 2.555], "least_and_most_Bader_charge": [2.73, 2.74]}, "Zr": {"ions_by_number_of_neighbours": {"8": 1}, "shortest_mean_longest_bond_Å": [2.02, 2.238, 2.616], "least_and_most_Bader_charge": [2.69, 2.69]}}}, "step": {"wall's_area_in_the_cell_Å2": 26.5, "images'_energies_meV": [0, 18, 63, 100, 105, 97, 91, 92, 55, 17, 0], "share_of_the_step's_dipole_by_formal_charges": [0.0, 0.07, 0.17, 0.28, 0.36, 0.47, 0.57, 0.63, 0.82, 0.92, 1.0], "furthest_move": "O, by 1.17 Å", "order": "The cell's 2 moving rows go together.", "field_that_would_tilt_every_image_below_the_start_to_first_order_MV_per_cm": 4.1}}, "in_r²SCAN": {"lattice_Å": {"a": 5.256, "b": 5.04, "c": 5.068}, "change_of_polarisation_as_the_wall_passes_by_Berry_phases_µC_per_cm2": 104.1}, "in_PBEsol": {"lattice_Å": {"a": 5.235, "b": 5.026, "c": 5.049}, "change_of_polarisation_as_the_wall_passes_by_Berry_phases_µC_per_cm2": 108.8}, "band_edges": {"about": "On the k-mesh, with the potentials lined up in the middles of the domains.", "r²SCAN+rVV10": {"gap_of_a_single_domain_eV": 4.695, "gap_of_the_cell_with_walls_eV": 4.602, "shifts_of_its_valence_and_conduction_edges_eV": [0.12, 0.02]}, "HSE06": {"gap_of_a_single_domain_eV": 5.817, "gap_of_the_cell_with_walls_eV": 5.72, "shifts_of_its_valence_and_conduction_edges_eV": [0.12, 0.03]}}, "structure_in_r²SCAN+rVV10": {"about": "The atoms within 5.5 Å of the plane where the domains were joined, in Å.", "cell": [[5.053, 0.0, 0.0], [0.0, 5.241, 0.0], [-0.012, 0.001, 55.497]], "atoms": ["O 1.296 1.194 -5.229", "O 3.814 1.404 -5.238", "O 1.302 3.795 -4.870", "O 3.822 4.023 -4.874", "Hf 0.018 2.455 -3.884", "Hf 2.543 0.133 -3.891", "O 1.715 1.808 -2.786", "O 4.252 0.748 -2.830", "O 1.833 4.468 -2.251", "O 4.347 3.325 -2.241", "Zr 0.130 -0.075 -1.227", "Hf 2.634 2.702 -1.212", "O 1.304 1.160 0.017", "O 3.820 1.484 0.031", "O 1.320 3.694 0.016", "O 3.838 4.179 -0.001", "Hf -0.039 2.733 1.223", "Hf 2.507 -0.077 1.215", "O 0.825 1.903 2.844", "O 3.338 0.791 2.840", "O 0.770 4.548 2.235", "O 3.305 3.385 2.264", "Zr 0.034 0.162 3.887", "Hf 2.560 2.489 3.899", "O 1.278 1.232 5.263", "O 3.797 1.432 5.269", "O 1.285 3.833 4.894", "O 3.803 4.053 4.901"]}, "run_times": ["r²SCAN+rVV10 relaxation of the unit cell in our DFT code, with starts or steps proposed by the learned potential PET-MAD, and its Berry phases (12 atoms): 70 s on 8 vCPUs (AMD EPYC).", "r²SCAN+rVV10 relaxations and elastic bands of a clean wall in our DFT code, with starts or steps proposed by the learned potential PET-MAD and a rough term for long-range fields (132 atoms): 8,951 s on 16 vCPUs (Intel Xeon).", "r²SCAN+rVV10 single points in our DFT code, with a search for lower electronic states (132 atoms): 1,162 s on 16 vCPUs (AMD EPYC).", "LDA relaxation of the unit cell in our DFT code, with starts or steps proposed by the learned potential PET-MAD, and its Berry phases (12 atoms): 78 s on 8 vCPUs (AMD EPYC).", "LDA single points in our DFT code, with a search for lower electronic states (132 atoms): 333 s on 16 vCPUs (Intel Xeon).", "HSE06 relaxation of the unit cell in our DFT code, with starts or steps proposed by the learned potential PET-MAD (12 atoms): 181 s on 8 vCPUs (Intel Xeon).", "HSE06 single points in our DFT code, with a search for lower electronic states (132 atoms): 7,113 s on 32 vCPUs (Intel Xeon).", "r²SCAN relaxation of the unit cell in our DFT code, with starts or steps proposed by the learned potential PET-MAD, and its Berry phases (12 atoms): 200 s on 8 vCPUs (AMD EPYC).", "r²SCAN relaxations and elastic bands of a clean wall in our DFT code, with starts or steps proposed by the learned potential PET-MAD and a rough term for long-range fields (132 atoms): 3,628 s on 16 vCPUs (AMD EPYC).", "r²SCAN single points in our DFT code, with a search for lower electronic states (132 atoms): 1,672 s on 16 vCPUs (Intel Xeon).", "PBEsol relaxation of the unit cell in our DFT code, with starts or steps proposed by the learned potential PET-MAD, and its Berry phases (12 atoms): 93 s on 8 vCPUs (AMD EPYC).", "PBEsol relaxations and elastic bands of a clean wall in our DFT code, with starts or steps proposed by the learned potential PET-MAD and a rough term for long-range fields (132 atoms): 3,161 s on 16 vCPUs (AMD EPYC).", "PBEsol single points in our DFT code, with a search for lower electronic states (132 atoms): 550 s on 16 vCPUs (Intel Xeon)."]}